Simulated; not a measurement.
{"material": "amorphous SiO₂/largely crystalline HfO₂ with an oxide layer of 75% Ti and 25% Ga", "family": "dipole layers between amorphous silica and largely crystalline hafnia", "design": {"dopant": "Ga", "codopant": "Ti", "share": 75}, "added_cations_1e14_per_cm2": {"Ga": 1.81, "Ti": 5.44}, "method": "Learned potentials made this structure. NEP89 quenched the two films, and PET-MAD relaxed them, and then, with every mass set to 25 u, melted the middle of the stack at 5000 K, held it at 3200 K for 4.5 ps, cooled it to 1400 K in 9 ps and then to 100 K, and relaxed it. r²SCAN at 500 eV (PAW, Γ point, dipole correction) then relaxed it for up to 12 steps, towards 0.12 eV/Å. Atoms tagged 0 stayed where the potentials put them, and those tagged 2 moved as one body. The undoped stacks' and crystalline oxides' values were calculated beforehand in the DFT code, with the same PAW files. A threshold shift is the vacuum step of a blank, which is the same stack with a layer of HfO₂, less this stack's.", "check_against_measurements": "This method missed its check: for six elements, differences between mean shifts were 0.32 V off, where 0.25 was allowed and predicting no change gives 0.44. That supports a large change's direction, and not its size. The other quantities are unchecked. No measured shift was compared for Ga. Measured with Ti alone, in other stacks: about +0.25 V for 1 nm of its oxide (Maeng et al., Applied Physics Letters 96, 082905, 2010).", "limits": "There is no silicon channel, gate metal or fixed charge, and the layer was put at the interface by hand. The potentials have no explicit long-range electrostatics. PET-MAD's energies favour large dipoles more than r²SCAN's do, so it probably exaggerates differences between layers. The slab's free faces can set its gap. The melt's height is fixed by an assumed volume for each oxide, which the added thickness mostly repeats.", "note": "This is one small glass. Its step scatters from glass to glass by 0.6 to 1.2 V, depending on the layer, so only the mean of many is a prediction. A state's shares are as the DFT code divides it among the atoms, and another division would give other shares.", "zero_of_the_shifts": "The blank only adds HfO₂ to HfO₂, which should shift nothing, yet its vacuum step lies 0.26 ± 0.05 V from that of the stack with no layer, for an unknown cause. So the zero of these shifts is unsure by about that much, and those from the blank were mostly more negative than the measured ones.", "threshold_shift_of_all_cells_V": {"mean": 0.003, "standard_error": 0.065, "cells": 126, "mean_from_the_stack_with_no_layer": 0.259}, "r2SCAN": {"vacuum_step_hafnia_less_silica_eV": -1.94, "slab_gap_eV": 2.773, "highest_filled_state_shares": {"O": 0.96, "Si": 0.0, "Hf": 0.04, "Ti": 0.0, "Ga": 0.0}, "lowest_empty_state_shares": {"O": 0.22, "Si": 0.0, "Hf": 0.04, "Ti": 0.74, "Ga": 0.0}, "threshold_shift_V": 0.65, "largest_force_left_eV_per_angstrom": 0.076, "dopants": {"Ga": {"effective_coordination_number": 4.38, "oxygen_bond_angstrom": 1.9, "share_of_its_oxygens_on_Si": 0.44, "share_of_its_oxygens_on_Hf": 0.67}, "Ti": {"effective_coordination_number": 4.18, "oxygen_bond_angstrom": 1.853, "share_of_its_oxygens_on_Si": 0.54, "share_of_its_oxygens_on_Hf": 0.46}}, "Si_O_Si_bridges": 38, "oxygens_on_one_Si": 20, "O_O_bonds": 0}, "structure_from_the_learned_potentials": {"cell_angstrom": [10.5, 10.5, 29.0], "elements": "O Si O Si O O O Si Si Si Si O O O O O O O Si O O O O O O O O Si Si O O O Si Si Si Si O O O O O Si O Si Si O O Si O O O Si Si Si O O Si O O O O O O O O O O Si Si O O Si O O O Hf Hf O O O O Hf Hf O O Hf O O O Hf Hf O Hf O O O O O O Hf Hf Hf O Hf Hf O O O O O O O O O Hf Hf Hf O O O O Hf Hf O O O Hf O O Hf O Hf Hf O Hf O O O O Hf O O O O Ti O O O O O Ti Ga O O Ga Ti O Ti O O O Ti O Ti O O O", "tags": "00011100100010000111001100100010110000110000111000011111110011111011111012211122112222122111112111222211121111111112222122222211112121212212222211111111111111111111111", "positions_angstrom": [[5.39, 8.342, 5.996], [2.246, 3.444, 6.08], [2.34, 6.485, 8.064], [3.585, 8.895, 11.144], [6.943, 3.996, 12.798], [1.64, 9.18, 14.178], [1.194, 2.421, 5.362], [0.856, 8.887, 6.578], [8.936, 4.096, 9.658], [4.861, 2.137, 6.694], [2.404, 6.354, 6.434], [0.125, 1.775, 7.687], [9.42, 9.684, 10.704], [1.341, 10.381, 6.14], [5.27, 7.155, 8.311], [6.27, 3.005, 6.706], [5.158, 4.375, 8.554], [3.263, 3.767, 10.104], [1.926, 1.093, 11.257], [9.619, 0.704, 16.976], [3.773, 2.955, 5.787], [7.704, 4.504, 8.59], [8.66, 6.941, 19.236], [0.073, 6.918, 12.4], [3.962, 6.274, 6.066], [1.108, 8.76, 8.176], [2.52, 8.012, 10.291], [6.443, 4.4, 7.559], [5.823, 9.786, 6.609], [7.312, 9.922, 6.02], [9.474, 4.222, 13.902], [1.628, 7.661, 5.84], [3.016, 8.315, 14.196], [7.888, 4.65, 13.966], [0.986, 2.712, 8.667], [5.941, 8.342, 9.167], [6.418, 5.698, 6.567], [5.719, 9.681, 8.238], [3.093, 10.456, 11.126], [9.569, 9.355, 13.339], [4.353, 1.982, 8.245], [0.433, 1.247, 6.184], [5.031, 0.62, 6.136], [8.786, 10.09, 6.573], [9.633, 10.478, 12.123], [5.051, 8.604, 10.513], [4.52, 1.833, 17.153], [1.553, 7.498, 9.077], [9.752, 8.802, 6.31], [9.444, 0.815, 5.721], [1.853, 4.984, 5.744], [2.588, 3.909, 11.557], [0.085, 5.879, 11.145], [5.975, 0.202, 14.265], [8.532, 1.092, 12.409], [0.664, 0.484, 12.04], [0.021, 3.582, 14.986], [2.404, 2.395, 12.125], [0.121, 3.906, 9.314], [8.699, 10.322, 8.188], [7.518, 8.306, 9.496], [5.592, 2.589, 10.561], [5.542, 9.944, 17.452], [0.356, 6.728, 9.792], [1.53, 1.678, 9.798], [2.088, 3.343, 7.678], [1.231, 4.786, 11.514], [8.219, 9.794, 9.638], [4.597, 3.125, 9.414], [1.314, 4.576, 15.132], [7.204, 3.719, 15.204], [5.295, 6.881, 6.709], [7.817, 5.787, 17.061], [7.745, 0.47, 23.634], [7.417, 9.22, 21.821], [6.699, 5.766, 18.892], [7.696, 0.1, 17.12], [10.335, 7.177, 15.406], [10.186, 0.475, 23.583], [4.888, 9.226, 21.624], [2.305, 6.816, 14.374], [3.983, 3.762, 17.042], [1.054, 3.97, 22.109], [2.494, 3.969, 23.636], [4.935, 7.474, 23.583], [8.89, 5.72, 23.209], [7.839, 8.589, 16.245], [7.745, 3.97, 23.638], [2.167, 2.22, 21.822], [7.893, 3.605, 17.147], [6.359, 7.498, 15.175], [10.171, 8.832, 18.035], [2.119, 2.138, 19.454], [6.143, 0.546, 20.078], [2.495, 0.469, 23.636], [4.957, 6.246, 14.39], [7.683, 9.514, 18.908], [3.997, 8.489, 15.531], [7.417, 2.221, 21.822], [3.639, 5.719, 23.21], [3.64, 9.218, 23.209], [6.304, 3.971, 22.111], [3.214, 5.596, 16.545], [9.115, 7.295, 17.023], [9.254, 8.751, 19.796], [2.167, 9.22, 21.821], [3.625, 3.485, 19.023], [6.172, 4.058, 20.01], [6.231, 9.126, 14.007], [8.548, 4.392, 18.995], [7.15, 1.922, 17.99], [0.173, 5.838, 17.595], [2.124, 10.424, 16.978], [9.124, 5.221, 10.836], [5.367, 2.264, 19.325], [1.053, 0.47, 22.11], [8.891, 2.22, 23.211], [10.186, 3.975, 23.58], [10.14, 2.227, 21.625], [5.629, 7.026, 17.262], [7.745, 7.47, 23.635], [1.054, 7.47, 22.108], [8.89, 9.22, 23.21], [2.494, 7.468, 23.634], [10.138, 9.229, 21.624], [10.138, 5.729, 21.624], [5.463, 9.276, 19.425], [7.675, 6.234, 14.293], [5.799, 4.258, 17.587], [10.186, 5.361, 19.518], [2.167, 5.719, 21.821], [1.689, 9.094, 18.712], [6.304, 7.47, 22.11], [1.96, 7.67, 17.148], [6.304, 0.469, 22.109], [7.012, 0.73, 15.388], [7.417, 5.719, 21.823], [10.186, 7.475, 23.58], [0.76, 7.612, 19.956], [3.64, 2.219, 23.211], [4.889, 2.226, 21.627], [4.935, 3.974, 23.582], [4.935, 0.472, 23.582], [4.888, 5.729, 21.626], [0.745, 1.252, 16.485], [1.616, 2.468, 17.532], [4.44, 0.417, 14.88], [5.959, 1.394, 13.112], [3.556, 4.71, 12.586], [0.976, 3.924, 19.973], [0.204, 8.069, 13.768], [3.846, 7.403, 17.147], [9.704, 3.467, 16.393], [7.125, 0.315, 10.28], [5.816, 3.054, 13.965], [3.539, 5.258, 14.288], [8.422, 2.715, 10.288], [7.17, 1.822, 11.259], [4.335, 3.599, 14.954], [0.636, 2.066, 14.845], [3.678, 8.433, 12.724], [1.338, 6.197, 16.202], [3.648, 8.54, 18.769], [4.055, 0.16, 16.606], [1.075, 0.278, 19.804], [6.154, 7.446, 19.956], [3.689, 0.924, 19.43]]}, "structure_after_r2SCAN": {"cell_angstrom": [10.5, 10.5, 29.0], "elements": "O Si O Si O O O Si Si Si Si O O O O O O O Si O O O O O O O O Si Si O O O Si Si Si Si O O O O O Si O Si Si O O Si O O O Si Si Si O O Si O O O O O O O O O O Si Si O O Si O O O Hf Hf O O O O Hf Hf O O Hf O O O Hf Hf O Hf O O O O O O Hf Hf Hf O Hf Hf O O O O O O O O O Hf Hf Hf O O O O Hf Hf O O O Hf O O Hf O Hf Hf O Hf O O O O Hf O O O O Ti O O O O O Ti Ga O O Ga Ti O Ti O O O Ti O Ti O O O", "tags": "00011100100010000111001100100010110000110000111000011111110011111011111012211122112222122111112111222211121111111112222122222211112121212212222211111111111111111111111", "positions_angstrom": [[5.39, 8.342, 5.996], [2.246, 3.444, 6.08], [2.34, 6.485, 8.064], [3.591, 8.888, 11.113], [7.004, 3.823, 12.668], [1.67, 9.022, 14.185], [1.194, 2.421, 5.362], [0.856, 8.887, 6.578], [8.937, 4.079, 9.639], [4.861, 2.137, 6.694], [2.404, 6.354, 6.434], [0.125, 1.775, 7.687], [9.415, 9.657, 10.705], [1.341, 10.381, 6.14], [5.27, 7.155, 8.311], [6.27, 3.005, 6.706], [5.158, 4.375, 8.554], [3.242, 3.719, 10.057], [1.935, 1.065, 11.236], [9.779, 0.495, 16.813], [3.773, 2.955, 5.787], [7.704, 4.504, 8.59], [8.784, 6.699, 19.092], [0.07, 6.902, 12.354], [3.962, 6.274, 6.066], [1.108, 8.76, 8.176], [2.51, 8.01, 10.287], [6.443, 4.4, 7.559], [5.823, 9.786, 6.609], [7.312, 9.922, 6.02], [9.541, 4.028, 13.75], [1.628, 7.661, 5.84], [3.054, 8.166, 14.13], [7.963, 4.482, 13.826], [0.986, 2.712, 8.667], [5.941, 8.342, 9.167], [6.418, 5.698, 6.567], [5.719, 9.681, 8.238], [3.124, 10.452, 11.109], [9.559, 9.368, 13.344], [4.353, 1.982, 8.245], [0.433, 1.247, 6.184], [5.031, 0.62, 6.136], [8.786, 10.09, 6.573], [9.649, 10.471, 12.104], [5.059, 8.598, 10.508], [4.696, 1.638, 17.027], [1.553, 7.498, 9.077], [9.752, 8.802, 6.31], [9.444, 0.815, 5.721], [1.853, 4.984, 5.744], [2.594, 3.872, 11.513], [0.094, 5.846, 11.11], [6.065, 0.044, 14.139], [8.593, 1.126, 12.382], [0.702, 0.403, 12.022], [0.097, 3.381, 14.821], [2.38, 2.374, 12.108], [0.121, 3.906, 9.314], [8.699, 10.322, 8.188], [7.52, 8.294, 9.484], [5.597, 2.585, 10.556], [5.683, 9.73, 17.284], [0.35, 6.709, 9.768], [1.514, 1.658, 9.79], [2.088, 3.343, 7.678], [1.261, 4.785, 11.503], [8.221, 9.779, 9.63], [4.608, 3.114, 9.405], [1.384, 4.386, 14.97], [7.271, 3.55, 15.062], [5.295, 6.881, 6.709], [7.912, 5.545, 16.934], [7.864, 0.179, 23.456], [7.536, 8.929, 21.643], [6.827, 5.48, 18.776], [7.85, -0.124, 16.95], [10.404, 6.99, 15.276], [10.305, 0.184, 23.405], [5.007, 8.935, 21.447], [2.427, 6.638, 14.282], [4.056, 3.534, 16.936], [1.174, 3.679, 21.932], [2.613, 3.677, 23.458], [5.054, 7.183, 23.405], [9.01, 5.429, 23.032], [7.963, 8.38, 16.073], [7.864, 3.679, 23.46], [2.287, 1.929, 21.644], [7.986, 3.384, 16.989], [6.438, 7.355, 15.034], [10.287, 8.602, 17.864], [2.223, 1.865, 19.273], [6.256, 0.254, 19.9], [2.614, 0.178, 23.458], [5.088, 6.034, 14.294], [7.8, 9.232, 18.708], [4.102, 8.3, 15.411], [7.536, 1.93, 21.645], [3.758, 5.428, 23.033], [3.759, 8.927, 23.032], [6.424, 3.68, 21.933], [3.294, 5.367, 16.416], [9.194, 7.058, 16.889], [9.384, 8.513, 19.619], [2.286, 8.929, 21.643], [3.741, 3.202, 18.919], [6.315, 3.753, 19.842], [6.309, 8.973, 13.855], [8.67, 4.156, 18.844], [7.287, 1.68, 17.83], [0.271, 5.616, 17.428], [2.246, 10.199, 16.851], [9.128, 5.179, 10.846], [5.494, 1.972, 19.141], [1.173, 0.179, 21.932], [9.01, 1.929, 23.033], [10.305, 3.684, 23.402], [10.259, 1.936, 21.448], [5.744, 6.861, 17.106], [7.865, 7.179, 23.457], [1.174, 7.179, 21.93], [9.009, 8.929, 23.032], [2.614, 7.177, 23.456], [10.258, 8.938, 21.446], [10.258, 5.438, 21.446], [5.606, 8.984, 19.226], [7.772, 6.063, 14.169], [5.872, 4.051, 17.446], [10.317, 5.114, 19.346], [2.286, 5.427, 21.643], [1.813, 8.853, 18.541], [6.424, 7.179, 21.932], [2.067, 7.452, 16.982], [6.423, 0.178, 21.931], [7.145, 0.536, 15.239], [7.537, 5.428, 21.646], [10.305, 7.184, 23.403], [0.876, 7.335, 19.777], [3.759, 1.928, 23.034], [5.009, 1.934, 21.449], [5.054, 3.683, 23.405], [5.055, 0.18, 23.404], [5.008, 5.437, 21.448], [0.893, 1.021, 16.282], [1.778, 2.247, 17.327], [4.544, 0.235, 14.795], [6.002, 1.25, 13.009], [3.642, 4.624, 12.489], [1.084, 3.648, 19.788], [0.166, 8.042, 13.715], [3.949, 7.168, 16.988], [9.782, 3.258, 16.225], [7.126, 0.29, 10.281], [5.872, 2.903, 13.854], [3.649, 5.09, 14.204], [8.443, 2.673, 10.217], [7.195, 1.815, 11.222], [4.388, 3.395, 14.844], [0.714, 1.868, 14.667], [3.686, 8.375, 12.669], [1.407, 5.995, 16.021], [3.767, 8.288, 18.605], [4.176, -0.038, 16.52], [1.167, 0.016, 19.65], [6.274, 7.162, 19.796], [3.783, 0.621, 19.196]]}, "run_times": ["melt and quench of 2 cells with the learned potential PET-MAD, 64 runs (167 atoms): 2,525 to 5,817 s each on 4 vCPUs (AMD EPYC, Intel Xeon).", "r²SCAN relaxation, 128 runs (167 atoms): 104 to 1,191 s each on 16 vCPUs (AMD EPYC, Intel Xeon).", "HSE06 single point, 4 runs (167 atoms): 773 to 1,158 s each on 16 vCPUs (Intel Xeon)."]}